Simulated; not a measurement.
{"formula": "BaSrSiSe4", "space_group": "P2_1/m", "property": "orbital make-up of the electronic states", "method": {"name": "r²SCAN+rVV10, with Löwdin's projections of the states", "program": "our DFT code", "known_error": "In our tests on 61 crystals, our DFT code and VASP agreed within 0.05 eV on a centre and 1 point on a share nine times in ten, but another choice of orbitals often changes a share by 10 to 60% of itself, and typically moves a centre by 0.1 eV, or by 0.3 for an early metal's d and 0.7 for a metal's p."}, "notes": ["Our DFT code projects the states on free atoms' orbitals, made orthogonal by Löwdin's method, and our own script averages over energy, so counts and shares are approximate.", "A shell's centre is the mean energy of the middle 80% of its filled states, over all its element's atoms, and its marks are the means around their 10% and 90% points. Its count includes its share of the bonds, so a formally empty shell has one too.", "Energies are from the valence-band top, and states are counted down to −17 eV. A shell may have gaps between its marks, so its centre is a mean and needn't be a level. Weight in a distant band can pull a mark far out, and the centre too.", "The shares of the highest filled and the lowest empty state are means over any states that are degenerate with them. Those within 0.3 eV can differ, since a flatter band nearby can outweigh that state.", "The empty d shells of Ba and Sr are projected on for the shares, and not for the counts.", "The d shells of Ba and Sr are wide enough to take in part of the neighbours' states, so their weight in the filled states can be too high.", "These states are calculated without spin–orbit coupling, which would split Ba 5p and Se 4p.", "The remaining notes are on the crystal's structure and ground state.", "The gap in r²SCAN+rVV10 is typically 20 to 30% too narrow, by our tests."], "caution": "Some of these results are doubtful; see the notes after them.", "structure": {"cell": {"a": 6.883, "b": 6.969, "c": 8.866, "beta": 108.6}, "sites": [["Ba", "2e", 0.2097, 0.25, 0.0447], ["Sr", "2e", 0.2775, 0.25, 0.5715], ["Si", "2e", 0.789, 0.25, 0.2159], ["Se", "2e", 0.5838, 0.25, 0.3724], ["Se", "2e", 0.6375, 0.25, 0.9456], ["Se", "4f", -0.0025, 0.0045, 0.7187]], "relaxed_in": "r²SCAN+rVV10", "starting_structure": "a calculated one, made by putting other elements into a structure from the Materials Project or the Crystallography Open Database and relaxing it with the learned potential PET-OMat"}, "values": {"filled_shells": {"Ba 5p": {"electrons_per_atom": 6.0, "centre_eV": -12.15, "lower_mark_eV": -13.0, "upper_mark_eV": -11.5}, "Si 3p": {"electrons_per_atom": 2.3, "centre_eV": null, "lower_mark_eV": null, "upper_mark_eV": -2.9}, "Se 4p": {"electrons_per_atom": 5.0, "centre_eV": -1.81, "lower_mark_eV": -4.4, "upper_mark_eV": -0.5}}, "shares_within_0.3_eV_of_the_valence_band_top_percent": {"Se 4p": 92, "Sr 4d": 3, "Ba 5d": 2, "Si 3p": 1, "the rest": 3}, "shares_within_0.3_eV_of_the_conduction_band_bottom_percent": {"Se 4p": 27, "Sr 4d": 9, "Ba 5d": 7, "Si 3p": 4, "the rest": 53}, "shares_of_the_highest_filled_state_percent": {"Se 4p": 95, "Sr 4d": 2, "Si 3p": 1, "the rest": 3}, "shares_of_the_lowest_empty_state_percent": {"Se 4p": 25, "Si 3p": 6, "Ba 5d": 3, "Sr 4d": 3, "the rest": 63}}, "ground_state": {"method": "r²SCAN+rVV10", "program": "our DFT code", "energy_above_hull_meV_per_atom": 29, "magnetic_order": "none"}, "notes_on_the_results": {"notes": ["Part of Si 3p lies far down, among the s bands, which pull its lower mark down to −12.5 eV, and can pull its centre too, which comes out at −5.91 eV, so neither is given as a value.", "The highest energy at which Ba 5p holds most of the states is −11.63 eV, with no empty range between that and the next filled states.", "The rest of the states lies in shells that aren't named, such as most elements' outer s, or in no orbital, as between the atoms. At the conduction-band bottom it is so large that the named shells are a poor description. Most metals' empty p shells aren't projected on, so their neighbours' counts and shares take in part of that weight.", "The remaining notes are on the crystal's structure and ground state.", "The crystal lies 29 meV per atom above another structure of this formula, one from Alexandria in space group P2_1/m too but with its atoms arranged differently."]}, "run_times": {"this_property": ["Our DFT code, r²SCAN+rVV10 single point with density of states, 2 runs (14 atoms, 48 k-points, 504-point k-mesh for the density of states): 48 to 53 s each on 16 vCPUs (AMD EPYC).", "Of these, the runs added for the analysis of the shells (methods run: r²SCAN+rVV10) used 13 vCPU-minutes.", "Of these, the runs added for the analysis of the band edges (methods run: r²SCAN+rVV10) used 14 vCPU-minutes.", "A calculation may also rest on runs that weren't added for it."]}}